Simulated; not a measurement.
{"formula": "La6AlSe5", "space_group": "C2/m", "property": "optical response and colour of a metal", "method": {"name": "r²SCAN+rVV10", "program": "dft", "known_error": "In our tests on 21 metals, its reflectance near 633 nm missed the measured one by 4 percentage points in the median, but by 19 to 28 in copper, TiN and AuAl₂, and in an earlier test by 38 in VN."}, "notes": ["The spectrum is that of independent particles, without local fields or spin–orbit coupling. The free electrons' damping isn't calculated, but taken as 0.1 eV. The transitions between bands are smeared by 0.1 eV, and their lifetimes, which would smooth peaks and dips, are left out.", "A reflectance is a flat surface's at normal incidence, and the colour is that of its mirror reflection in daylight. They and ε are means over polarisations. The film is free-standing and has that mean ε, and the sunlight is AM1.5G. The sphere is far smaller than the wavelength, and a value for a range is a mean over photon energy. The dip is the lowest clear local minimum from 390 to 750 nm, and its place is only rough.", "r²SCAN+rVV10 misplaces the f levels of La, so the transitions from or to them are unreliable.", "The lowest plasmon is taken as the first energy at which ε₁ rises through zero with an ε₂ under 2, or under 5 if that zero is sharp. The strongest peak of energy loss can lie far higher. Over 8 eV ε₁ often grazes zero, so the plasmon can be many eV wide, and another zero could have counted. Its energy hasn't been tested against measurement."], "values": {"unscreened_plasma_energy_of_free_electrons_eV": 3.38, "least_unscreened_plasma_energy_over_polarisations_eV": 3.24, "polarisation_of_plasmon_and_onset": "none, as they are those of the mean ε", "lowest_plasmon_eV": 11.37, "interband_onset_eV": null, "reflectance_percent": {"450 nm": 21, "550 nm": 30, "633 nm": 29, "650 nm": 30}, "permittivity_at_633_nm": {"ε1": 1.3, "ε2": 5.6}, "dip_in_reflectance": {"wavelength_nm": 420, "reflectance_percent": 17}, "interband_ε2": {"0.5 eV": 20, "0.75 eV": 13, "1 eV": 15, "1.25 eV": 12, "1.5 eV": 7.9, "2 eV": 5.5, "3 eV": 3.3, "5 eV": 7.2}, "colour_CIELAB": {"L*": 61, "a*": -7, "b*": 12, "C*": 14}, "sunlight_absorbed_by_an_opaque_piece_percent": 58, "daylight_through_a_10_nm_film_percent": 55, "width_of_hyperbolic_range_eV": 0.0, "absorption_of_a_small_sphere_in_water_um2_per_um3": {"400 to 700 nm": 24, "700 to 1350 nm": 15}, "mean_interband_ε2_from_800_to_2500_nm": 13}, "structure": {"cell": {"a": 7.529, "b": 13.051, "c": 7.525, "beta": 109.5}, "sites": [["La", "4i", 0.2497, 0, 0.7515], ["La", "8j", 0.2507, 0.334, 0.7506], ["Al", "2a", 0, 0, 0], ["Se", "2d", 0, 0.5, 0.5], ["Se", "4g", 0, 0.3333, 0], ["Se", "4h", 0, 0.1665, 0.5]], "relaxed_in": "r²SCAN+rVV10", "starting_structure": "a calculated one from the Alexandria database"}, "ground_state": {"method": "r²SCAN+rVV10", "program": "dft", "energy_above_hull_meV_per_atom": 33, "magnetic_order": "none"}, "notes_on_the_results": {"notes": ["The free electrons' plasma energy is 3.38 eV (3.6 at 33° from c, 3.3 at 13° from a and 3.2 along b). The mean ε₁ first rises through zero at 1.80 eV, but with an ε₂ of 6.0 that is too damped to count as a plasmon. The lowest zero that is sharp, or has little loss, is the plasmon at 11.37 eV.", "Up to 8 eV, the mean ε₂ of the transitions between bands has a local peak of 8.4 at 5.2 eV. It is already over 1 at 0.3 eV, the lowest energy that is looked at, so no onset is given. A clear window, in which it stays under 1 just above the plasmon, is looked for only where the plasmon lies under 5 eV.", "At 633 nm, depending on the polarisation, the reflectance runs from 26 to 33%, a contrast of 7 points.", "Between 0.5 and 5 eV, a small sphere of it in water absorbs with its most prominent peak at 2.60 eV, where its cross-section for each volume is 31 μm² per μm³ and ε is 0.85 + 4.8i. The sphere's plasmon needs ε₁ near −3.5 and a small ε₂.", "From 7.16 eV to 7.36 eV, ε₁ is negative for one polarisation and positive for another, and that is the widest of several such stretches. But to count as hyperbolic it has to be larger in size than ε₂ in both, and no such range is 0.05 eV wide. Within that stretch it comes nearest at 7.28 eV, where ε is −0.40 + 7.0i at 26° from c and 0.40 + 6.9i along b."]}, "run_times": {"this_property": ["r²SCAN+rVV10 single point with independent-particle optics (12 atoms, 192 k-points, 48-point k-mesh for the optics, 243 bands, k·p interpolation between the k-points): 74 s on 16 vCPUs (AMD EPYC)."]}}